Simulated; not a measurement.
{"formula": "Ba2YAg5S6", "space_group": "C2/m", "property": "infrared spectrum", "method": {"name": "r²SCAN, from the harmonic vibrations at Γ and the Born charges", "program": "dft", "known_error": "In our tests of r²SCAN on 200 measured infrared and Raman lines of 41 crystals, half of the frequencies were within 1.6% and nine in ten within 7%, soft ones worst, but no intensity was compared with a measurement."}, "notes": ["By symmetry, the optical modes are 12Ag + 6Bg, seen in Raman spectra alone; and 7Au + 14Bu, seen in infrared spectra alone.", "The lines are at their harmonic, transverse frequencies. Stability away from Γ wasn't calculated. Intensities are areas, averaged over directions and for a mole of the formula as it's written. A relative one has the largest as 100, and is null where symmetry forbids the line. Brackets give the direction of the field that is absorbed. Only the main shares of the kinetic energy are given. A line with no motion named may still stretch bonds.", "The remaining notes are on the crystal's structure and ground state.", "r²SCAN puts Cu's and Ag's filled d levels too high, so such a compound's gap is typically 0.6 to 1.1 eV too narrow, and can close."], "caution": "Some of these results are doubtful; see the notes after them.", "values": {"infrared_active_lines": 21, "strongest_line_cm-1": 166, "its_intensity_km_per_mol": 968, "total_intensity_km_per_mol": 4275, "highest_polar_longitudinal_frequency_cm-1": 334, "lines": [{"frequency_cm-1": 32, "symmetry": "Au (∥ b)", "relative_intensity": 0, "raman_active": false, "kinetic_energy": "Ag 85%"}, {"frequency_cm-1": 38, "symmetry": "Bu (⊥ b)", "relative_intensity": 0, "raman_active": false, "kinetic_energy": "Ag 74%"}, {"frequency_cm-1": 39, "symmetry": "Bg", "relative_intensity": null, "raman_active": true, "kinetic_energy": "Ag 67%, Ba 21%"}, {"frequency_cm-1": 49, "symmetry": "Ag", "relative_intensity": null, "raman_active": true, "kinetic_energy": "Ag 79%, Ba 15%"}, {"frequency_cm-1": 54, "symmetry": "Bg", "relative_intensity": null, "raman_active": true, "kinetic_energy": "Ag 91%"}, {"frequency_cm-1": 58, "symmetry": "Ag", "relative_intensity": null, "raman_active": true, "kinetic_energy": "Ag 72%, Ba 23%"}, {"frequency_cm-1": 67, "symmetry": "Au (∥ b)", "relative_intensity": 0, "raman_active": false, "kinetic_energy": "Ag 53%, Y 20%, Ba 15%"}, {"frequency_cm-1": 68, "symmetry": "Bu (⊥ b)", "relative_intensity": 0, "raman_active": false, "kinetic_energy": "Ag 80%, Ba 18%"}, {"frequency_cm-1": 73, "symmetry": "Ag", "relative_intensity": null, "raman_active": true, "kinetic_energy": "Ag 88%"}, {"frequency_cm-1": 75, "symmetry": "Bu (⊥ b)", "relative_intensity": 1, "raman_active": false, "kinetic_energy": "Ag 52%, Ba 26%"}, {"frequency_cm-1": 78, "symmetry": "Bg", "relative_intensity": null, "raman_active": true, "kinetic_energy": "Ba 74%, Ag 26%"}, {"frequency_cm-1": 79, "symmetry": "Au (∥ b)", "relative_intensity": 0, "raman_active": false, "kinetic_energy": "Ag 59%, Y 22%"}, {"frequency_cm-1": 86, "symmetry": "Au (∥ b)", "relative_intensity": 0, "raman_active": false, "kinetic_energy": "Ba 39%, Ag 37%, Y 21%"}, {"frequency_cm-1": 86, "symmetry": "Ag", "relative_intensity": null, "raman_active": true, "kinetic_energy": "Ag 57%, Ba 40%"}, {"frequency_cm-1": 86, "symmetry": "Bu (⊥ b)", "relative_intensity": 0, "raman_active": false, "kinetic_energy": "Ag 80%"}, {"frequency_cm-1": 94, "symmetry": "Ag", "relative_intensity": null, "raman_active": true, "kinetic_energy": "Ba 64%, Ag 32%"}, {"frequency_cm-1": 100, "symmetry": "Ag", "relative_intensity": null, "raman_active": true, "kinetic_energy": "Ag 51%, Ba 46%"}, {"frequency_cm-1": 103, "symmetry": "Bu (⊥ b)", "relative_intensity": 11, "raman_active": false, "kinetic_energy": "Ag 53%, Ba 29%"}, {"frequency_cm-1": 117, "symmetry": "Bu (⊥ b)", "relative_intensity": 18, "raman_active": false, "kinetic_energy": "Y 35%, S 25%, Ag 24%"}, {"frequency_cm-1": 121, "symmetry": "Bu (⊥ b)", "relative_intensity": 2, "raman_active": false, "kinetic_energy": "Ag 72%, S 15%"}, {"frequency_cm-1": 126, "symmetry": "Bu (⊥ b)", "relative_intensity": 15, "raman_active": false, "kinetic_energy": "Y 51%, Ba 22%, S 17%"}, {"frequency_cm-1": 165, "symmetry": "Bu (⊥ b)", "relative_intensity": 83, "raman_active": false, "kinetic_energy": "S 70%, Ag 17%", "motion": "stretches Ag–S"}, {"frequency_cm-1": 166, "symmetry": "Au (∥ b)", "relative_intensity": 100, "raman_active": false, "kinetic_energy": "S 72%, Y 25%"}, {"frequency_cm-1": 170, "symmetry": "Au (∥ b)", "relative_intensity": 39, "raman_active": false, "kinetic_energy": "S 88%", "motion": "stretches Ag–S"}, {"frequency_cm-1": 175, "symmetry": "Bg", "relative_intensity": null, "raman_active": true, "kinetic_energy": "S 88%", "motion": "stretches Ag–S"}, {"frequency_cm-1": 184, "symmetry": "Ag", "relative_intensity": null, "raman_active": true, "kinetic_energy": "S 90%", "motion": "stretches Ag–S"}, {"frequency_cm-1": 188, "symmetry": "Bg", "relative_intensity": null, "raman_active": true, "kinetic_energy": "S 99%"}, {"frequency_cm-1": 199, "symmetry": "Ag", "relative_intensity": null, "raman_active": true, "kinetic_energy": "S 92%", "motion": "stretches Ag–S"}, {"frequency_cm-1": 203, "symmetry": "Bu (⊥ b)", "relative_intensity": 18, "raman_active": false, "kinetic_energy": "S 93%", "motion": "stretches Ag–S"}, {"frequency_cm-1": 213, "symmetry": "Bu (⊥ b)", "relative_intensity": 47, "raman_active": false, "kinetic_energy": "S 59%, Y 39%"}, {"frequency_cm-1": 223, "symmetry": "Bg", "relative_intensity": null, "raman_active": true, "kinetic_energy": "S 91%", "motion": "stretches Ag–S"}, {"frequency_cm-1": 226, "symmetry": "Au (∥ b)", "relative_intensity": 10, "raman_active": false, "kinetic_energy": "S 92%", "motion": "stretches Ag–S"}, {"frequency_cm-1": 231, "symmetry": "Bu (⊥ b)", "relative_intensity": 77, "raman_active": false, "kinetic_energy": "S 77%, Y 15%", "motion": "stretches Ag–S"}, {"frequency_cm-1": 232, "symmetry": "Ag", "relative_intensity": null, "raman_active": true, "kinetic_energy": "S 99%"}, {"frequency_cm-1": 247, "symmetry": "Ag", "relative_intensity": null, "raman_active": true, "kinetic_energy": "S 96%", "motion": "stretches Ag–S"}, {"frequency_cm-1": 261, "symmetry": "Bu (⊥ b)", "relative_intensity": 3, "raman_active": false, "kinetic_energy": "S 95%", "motion": "stretches Ag–S"}, {"frequency_cm-1": 278, "symmetry": "Ag", "relative_intensity": null, "raman_active": true, "kinetic_energy": "S 98%", "motion": "stretches Ag–S"}, {"frequency_cm-1": 289, "symmetry": "Ag", "relative_intensity": null, "raman_active": true, "kinetic_energy": "S 100%", "motion": "stretches Ag–S"}, {"frequency_cm-1": 325, "symmetry": "Bu (⊥ b)", "relative_intensity": 15, "raman_active": false, "kinetic_energy": "S 76%, Ag 23%", "motion": "stretches Ag–S"}]}, "structure": {"cell": {"a": 13.945, "b": 4.183, "c": 11.222, "beta": 95.14}, "sites": [["Ag", "2a", 0, 0, 0], ["Ag", "4i", 0.0185, 0, 0.2521], ["Ag", "4i", 0.3558, 0, 0.0421], ["Ba", "4i", 0.2537, 0, 0.7036], ["Y", "2d", 0, 0.5, 0.5], ["S", "4i", 0.1253, 0, 0.4527], ["S", "4i", 0.1586, 0, 0.1007], ["S", "4i", 0.4126, 0, 0.2674]], "relaxed_in": "r²SCAN", "starting_structure": "a calculated one from the Materials Project"}, "ground_state": {"method": "r²SCAN", "program": "dft", "energy_above_hull_meV_per_atom": 0, "magnetic_order": "none"}, "notes_on_the_results": {"notes": ["The second strongest line, at 165 cm⁻¹, is 83% as strong as the strongest, so a small error could make them change places.", "The Born charges, as means over directions and each element's atoms, are 0.95 for Ag, 2.89 for Ba, 3.93 for Y and −2.41 for S."]}, "run_times": {"this_property": ["r²SCAN DFPT Γ-point phonons, permittivity and Born charges with their ground state (14 atoms, 60 k-points, 336-point k-mesh for the field's response in a reduced basis): 15 min on 16 vCPUs (AMD EPYC)."]}}